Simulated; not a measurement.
{"formula": "La3Au2Ga4", "space_group": "C2/m", "property": "electric field gradients and quadrupole couplings", "method": {"name": "r²SCAN", "program": "dft", "known_error": "These runs use's own PAW data, which differ from the ground state's."}, "notes": ["The gradients are for atoms at rest. Vzz is the tensor's principal value of largest size. A coupling is the size of eQVzz/h, for the isotope's tabulated quadrupole moment Q (Stone, IAEA, INDC(NDS)-0833, 2021). A site's number counts its element's sites in the structure's order.", "Spin–orbit coupling is left out, which can move the gradients at and beside Au. In our tests it moved some heavy elements' by next to nothing, and Bi's in Bi₂Se₃ by over half."], "caution": "Some of these results are doubtful; see the notes after them.", "structure": {"cell": {"a": 11.247, "b": 4.588, "c": 8.732, "beta": 109.98}, "sites": [["La", "2a", 0, 0, 0], ["La", "4i", 0.3266, 0, 0.3449], ["Au", "4i", 0.3978, 0, 0.7277], ["Ga", "4i", 0.0255, 0, 0.3637], ["Ga", "4i", 0.2575, 0, 0.9223]], "relaxed_in": "r²SCAN", "starting_structure": "a calculated one from the Alexandria database"}, "values": {"sites": {"La1": {"Vzz_1e21_V_per_m2": -5.4, "asymmetry": 0.0, "isotope": "139La", "quadrupole_coupling_size_MHz": 26.9, "highest_NQR_line_MHz": 5.76}, "La2": {"Vzz_1e21_V_per_m2": 5.44, "asymmetry": 0.53, "isotope": "139La", "quadrupole_coupling_size_MHz": 27.1, "highest_NQR_line_MHz": 5.63}, "Au": {"Vzz_1e21_V_per_m2": 46.0, "asymmetry": 0.11, "Vzz_axis": "at 90° to its shortest bond (to Ga)", "isotope": "197Au", "quadrupole_coupling_size_MHz": 608, "highest_NQR_line_MHz": 305}, "Ga1": {"Vzz_1e21_V_per_m2": 6.47, "asymmetry": 0.26, "isotope": "69Ga", "quadrupole_coupling_size_MHz": 26.7, "highest_NQR_line_MHz": 13.5}, "Ga2": {"Vzz_1e21_V_per_m2": 5.89, "asymmetry": 0.69, "isotope": "69Ga", "quadrupole_coupling_size_MHz": 24.4, "highest_NQR_line_MHz": 13.1}}}, "ground_state": {"method": "r²SCAN", "program": "dft", "energy_above_hull_meV_per_atom": 39, "magnetic_order": "none"}, "notes_on_the_results": {"notes": ["By Löwdin's projections in the DFT code, Au's d orbitals hold 9.53 electrons, and dxy + dx²−y² − (dxz + dyz)/2 − dz² is −0.04, with z along the axis of Vzz. These counts move charge from anions to cations, so they compare only between sites with like neighbours, and to about 0.03 electron. A positive imbalance makes Vzz more positive, but uneven p orbitals, which aren't counted, often outweigh it.", "The gradient at Au is less sure than the known error says. Those of linear gold(I) were 11 to 38% too small, and those of square-planar gold(III) up to 1.9 mm/s off, most of all where the measured one is near zero.", "At La1, La2, Ga1 and Ga2, a coarser mesh of k-points may change the gradient by up to a quarter, or by 0.04 × 10²¹ V/m² where it is small."]}, "run_times": {"this_property": ["r²SCAN single point with electric field gradients (9 atoms, 1,920 k-points): 49 s on 16 vCPUs (Intel Xeon).", "r²SCAN single point with electric field gradients on a coarser k-mesh as a check (9 atoms, 972 k-points): 2.0 min on 4 vCPUs (Intel Xeon).", "r²SCAN single point (9 atoms, 480 k-points): 19 s on 16 vCPUs (AMD EPYC).", "Together these used 26 vCPU-minutes."]}}